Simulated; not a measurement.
{"formula": "Dy3WO6(BO3)", "space_group": "P6_3", "property": "infrared spectrum", "method": {"name": "r²SCAN, from the harmonic vibrations at Γ and the Born charges", "program": "our DFT code", "known_error": "In our tests of r²SCAN on 200 measured infrared and Raman lines of 41 crystals, half of the frequencies were within 1.6% and nine in ten within 7%, soft ones worst, but no intensity was compared with a measurement; none of those tests used our PAW files with 4f in the core."}, "notes": ["By symmetry, the optical modes are 14E2, seen in Raman spectra alone; 13A + 13E1, seen in both Raman and infrared spectra; and 14B, seen in neither.", "Only a few kinds of bond are examined in naming a mode's motion, so it may also stretch others.", "The lines are at their harmonic, transverse frequencies. Stability away from Γ wasn't calculated. Intensities are areas, averaged over directions and for a mole of the formula as it's written. A relative one has the largest as 100, and is null where symmetry forbids the line. Brackets give the direction of the field that is absorbed. Only the main shares of the kinetic energy are given.", "The values leave out spin–orbit coupling.", "The remaining notes are on the crystal's structure and ground state.", "Dy is calculated as trivalent, with its 4f electrons held in the core, so their moment and levels are left out. Its PAW file is pslibrary's, regenerated with an added f projector that was set by agreement with VASP.", "The gap in r²SCAN is usually too narrow, but the 4f levels that are left out, above all Pr's and Tb's, can really lie inside a wide gap, and make the real one narrower still.", "The ground state's values with spin–orbit coupling are our DFT code's without it, plus the changes that VASP finds in r²SCAN, since our DFT code can't add it with our PAW files that hold 4f electrons in the core."], "structure": {"cell": {"a": 8.443, "c": 5.335}, "sites": [["Dy", "6c", 0.083, 0.358, 0], ["W", "2b", "1/3", "2/3", 0.458], ["B", "2a", 0, 0, 0.3348], ["O", "6c", 0.0543, 0.182, 0.3444], ["O", "6c", 0.1328, 0.6183, 0.2234], ["O", "6c", 0.1974, 0.7321, 0.6661]], "relaxed_in": "r²SCAN", "starting_structure": "a calculated one from the Materials Project"}, "values": {"infrared_active_lines": 26, "strongest_line_cm-1": 1346, "its_intensity_km_per_mol": 2372, "total_intensity_km_per_mol": 12733, "highest_polar_longitudinal_frequency_cm-1": 1384, "lines": [{"frequency_cm-1": 92, "symmetry": "A (∥ c)", "relative_intensity": 0, "raman_active": true, "kinetic_energy": "Dy 82%, O 17%"}, {"frequency_cm-1": 92, "symmetry": "B", "relative_intensity": null, "raman_active": false, "kinetic_energy": "Dy 71%, W 22%"}, {"frequency_cm-1": 95, "symmetry": "E2", "relative_intensity": null, "raman_active": true, "kinetic_energy": "Dy 74%, W 23%"}, {"frequency_cm-1": 97, "symmetry": "E1 (⊥ c)", "relative_intensity": 0, "raman_active": true, "kinetic_energy": "Dy 80%, O 17%"}, {"frequency_cm-1": 104, "symmetry": "B", "relative_intensity": null, "raman_active": false, "kinetic_energy": "Dy 50%, W 34%, O 16%"}, {"frequency_cm-1": 111, "symmetry": "E2", "relative_intensity": null, "raman_active": true, "kinetic_energy": "Dy 84%"}, {"frequency_cm-1": 121, "symmetry": "E1 (⊥ c)", "relative_intensity": 3, "raman_active": true, "kinetic_energy": "Dy 96%"}, {"frequency_cm-1": 125, "symmetry": "A (∥ c)", "relative_intensity": 0, "raman_active": true, "kinetic_energy": "Dy 48%, O 40%"}, {"frequency_cm-1": 128, "symmetry": "B", "relative_intensity": null, "raman_active": false, "kinetic_energy": "O 50%, Dy 47%"}, {"frequency_cm-1": 136, "symmetry": "E2", "relative_intensity": null, "raman_active": true, "kinetic_energy": "Dy 82%"}, {"frequency_cm-1": 154, "symmetry": "A (∥ c)", "relative_intensity": 13, "raman_active": true, "kinetic_energy": "O 62%, Dy 23%"}, {"frequency_cm-1": 159, "symmetry": "E1 (⊥ c)", "relative_intensity": 16, "raman_active": true, "kinetic_energy": "W 36%, Dy 34%, O 29%"}, {"frequency_cm-1": 179, "symmetry": "E2", "relative_intensity": null, "raman_active": true, "kinetic_energy": "Dy 44%, W 31%, O 25%"}, {"frequency_cm-1": 184, "symmetry": "B", "relative_intensity": null, "raman_active": false, "kinetic_energy": "Dy 90%"}, {"frequency_cm-1": 188, "symmetry": "A (∥ c)", "relative_intensity": 2, "raman_active": true, "kinetic_energy": "Dy 51%, O 30%, W 19%"}, {"frequency_cm-1": 212, "symmetry": "E1 (⊥ c)", "relative_intensity": 27, "raman_active": true, "kinetic_energy": "O 72%, Dy 16%"}, {"frequency_cm-1": 215, "symmetry": "E2", "relative_intensity": null, "raman_active": true, "kinetic_energy": "O 80%"}, {"frequency_cm-1": 232, "symmetry": "A (∥ c)", "relative_intensity": 5, "raman_active": true, "kinetic_energy": "O 59%, Dy 24%, W 17%"}, {"frequency_cm-1": 254, "symmetry": "B", "relative_intensity": null, "raman_active": false, "kinetic_energy": "O 76%, Dy 18%"}, {"frequency_cm-1": 256, "symmetry": "E2", "relative_intensity": null, "raman_active": true, "kinetic_energy": "O 85%"}, {"frequency_cm-1": 263, "symmetry": "E1 (⊥ c)", "relative_intensity": 13, "raman_active": true, "kinetic_energy": "O 77%, W 16%"}, {"frequency_cm-1": 266, "symmetry": "B", "relative_intensity": null, "raman_active": false, "kinetic_energy": "O 64%, W 19%, Dy 16%"}, {"frequency_cm-1": 272, "symmetry": "A (∥ c)", "relative_intensity": 19, "raman_active": true, "kinetic_energy": "O 79%"}, {"frequency_cm-1": 301, "symmetry": "E2", "relative_intensity": null, "raman_active": true, "kinetic_energy": "O 92%"}, {"frequency_cm-1": 303, "symmetry": "E1 (⊥ c)", "relative_intensity": 24, "raman_active": true, "kinetic_energy": "O 93%"}, {"frequency_cm-1": 309, "symmetry": "B", "relative_intensity": null, "raman_active": false, "kinetic_energy": "O 94%"}, {"frequency_cm-1": 313, "symmetry": "A (∥ c)", "relative_intensity": 2, "raman_active": true, "kinetic_energy": "O 90%"}, {"frequency_cm-1": 323, "symmetry": "E1 (⊥ c)", "relative_intensity": 20, "raman_active": true, "kinetic_energy": "O 93%"}, {"frequency_cm-1": 380, "symmetry": "E2", "relative_intensity": null, "raman_active": true, "kinetic_energy": "O 98%", "motion": "turns BO₃ groups"}, {"frequency_cm-1": 385, "symmetry": "B", "relative_intensity": null, "raman_active": false, "kinetic_energy": "O 80%, B 17%", "motion": "shifts BO₃ groups"}, {"frequency_cm-1": 396, "symmetry": "A (∥ c)", "relative_intensity": 66, "raman_active": true, "kinetic_energy": "O 88%"}, {"frequency_cm-1": 399, "symmetry": "B", "relative_intensity": null, "raman_active": false, "kinetic_energy": "O 88%"}, {"frequency_cm-1": 406, "symmetry": "E1 (⊥ c)", "relative_intensity": 71, "raman_active": true, "kinetic_energy": "O 91%"}, {"frequency_cm-1": 444, "symmetry": "E2", "relative_intensity": null, "raman_active": true, "kinetic_energy": "O 95%"}, {"frequency_cm-1": 500, "symmetry": "E1 (⊥ c)", "relative_intensity": 20, "raman_active": true, "kinetic_energy": "O 97%"}, {"frequency_cm-1": 506, "symmetry": "E2", "relative_intensity": null, "raman_active": true, "kinetic_energy": "O 96%"}, {"frequency_cm-1": 550, "symmetry": "A (∥ c)", "relative_intensity": 8, "raman_active": true, "kinetic_energy": "O 99%"}, {"frequency_cm-1": 565, "symmetry": "E2", "relative_intensity": null, "raman_active": true, "kinetic_energy": "O 99%"}, {"frequency_cm-1": 571, "symmetry": "E1 (⊥ c)", "relative_intensity": 0, "raman_active": true, "kinetic_energy": "O 99%"}, {"frequency_cm-1": 576, "symmetry": "A (∥ c)", "relative_intensity": 23, "raman_active": true, "kinetic_energy": "O 98%", "motion": "stretches W–O"}, {"frequency_cm-1": 583, "symmetry": "B", "relative_intensity": null, "raman_active": false, "kinetic_energy": "O 97%", "motion": "stretches W–O"}, {"frequency_cm-1": 602, "symmetry": "E2", "relative_intensity": null, "raman_active": true, "kinetic_energy": "O 92%", "motion": "bends BO₃ groups"}, {"frequency_cm-1": 607, "symmetry": "B", "relative_intensity": null, "raman_active": false, "kinetic_energy": "O 98%"}, {"frequency_cm-1": 618, "symmetry": "E1 (⊥ c)", "relative_intensity": 12, "raman_active": true, "kinetic_energy": "O 91%", "motion": "bends BO₃ groups"}, {"frequency_cm-1": 673, "symmetry": "A (∥ c)", "relative_intensity": 14, "raman_active": true, "kinetic_energy": "B 78%, O 22%", "motion": "bends BO₃ groups"}, {"frequency_cm-1": 700, "symmetry": "E2", "relative_intensity": null, "raman_active": true, "kinetic_energy": "O 93%", "motion": "stretches W–O"}, {"frequency_cm-1": 712, "symmetry": "E1 (⊥ c)", "relative_intensity": 67, "raman_active": true, "kinetic_energy": "O 95%", "motion": "stretches W–O"}, {"frequency_cm-1": 791, "symmetry": "B", "relative_intensity": null, "raman_active": false, "kinetic_energy": "B 78%, O 21%", "motion": "bends BO₃ groups"}, {"frequency_cm-1": 837, "symmetry": "B", "relative_intensity": null, "raman_active": false, "kinetic_energy": "O 99%", "motion": "stretches W–O"}, {"frequency_cm-1": 843, "symmetry": "A (∥ c)", "relative_intensity": 11, "raman_active": true, "kinetic_energy": "O 99%", "motion": "stretches W–O"}, {"frequency_cm-1": 954, "symmetry": "B", "relative_intensity": null, "raman_active": false, "kinetic_energy": "O 100%", "motion": "stretches B–O symmetrically"}, {"frequency_cm-1": 965, "symmetry": "A (∥ c)", "relative_intensity": 0, "raman_active": true, "kinetic_energy": "O 100%", "motion": "stretches B–O symmetrically"}, {"frequency_cm-1": 1292, "symmetry": "E2", "relative_intensity": null, "raman_active": true, "kinetic_energy": "B 72%, O 28%", "motion": "stretches B–O antisymmetrically"}, {"frequency_cm-1": 1346, "symmetry": "E1 (⊥ c)", "relative_intensity": 100, "raman_active": true, "kinetic_energy": "B 74%, O 26%", "motion": "stretches B–O antisymmetrically"}]}, "ground_state": {"method": "r²SCAN", "program": "our DFT code", "energy_above_hull_meV_per_atom": 9, "magnetic_order_without_4f_moments": "none"}, "notes_on_the_results": {"notes": ["The Born charges, as means over directions and each element's atoms, are 3.98 for Dy, 6.25 for W, 2.23 for B and −2.27 for O. A line's dipole needn't follow from the mean Born charges, since their principal values run from 0.97 to 2.85 for B and from −3.98 to −1.07 for O."]}, "run_times": {"this_property": ["Our DFT code, r²SCAN DFPT Γ-point phonons, permittivity and Born charges with their ground state (28 atoms, 45 k-points): 5.6 min on 16 vCPUs (AMD EPYC)."]}}